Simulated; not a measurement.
{"formula": "Fr2OsF6", "space_group": "P-3m1", "property": "relaxed structure and formation energy", "method": {"name": "r²SCAN", "program": "our DFT code", "known_error": "On oxides and halides in our tests, it missed measured formation enthalpies by 0.07 eV per atom and volumes by 1% on average."}, "notes": ["A learned potential took the relaxation's first steps, and DFT finished it. No distortion of lower symmetry was looked for, except any that an order of spins or orbitals brings, so the crystal may be unstable against one.", "The values with spin–orbit coupling rest on a further run, with no atom moved and the spins started along c. All the others leave it out. In our tests on six compounds, our DFT code and VASP differed by 0.01 eV per atom on average in the coupling's effect on the formation energy.", "The hull is built from a list of measured and predicted phases of these elements, in the same method. Most of those were relaxed by a learned potential and then loosely by DFT, which in a few left the potential's cell as it was.", "The formation energy is relative to bcc Fr (a calculated form, as the solid has never been made), hcp Os and F₂ molecules.", "Our list of phases has no other structure of this formula, so none was compared.", "Nearly all the compounds of Fr from which the hull is built are copies of like elements' compounds, so a missing competing phase is likelier than usual.", "Francium has no stable isotope, so this crystal is radioactive.", "Its gap is called direct or indirect in the zone of the magnetic cell, which is twice as large as the crystal's primitive cell and folds its bands.", "The magnetic orders were compared without spin–orbit coupling, which is strong on Os, and can change which is lowest.", "r²SCAN can choose the wrong magnetic order, or give one to a crystal that really has none."], "caution": "Some of these results are doubtful; see the notes after them.", "structure": {"cell": {"a": 6.391, "c": 5.079}, "sites": [["Fr", "2d", "1/3", "2/3", 0.2949], ["Os", "1a", 0, 0, 0], ["F", "6i", 0.1473, 0.8527, 0.7875]], "relaxed_in": "r²SCAN", "before_relaxation": {"source": "a guess, made by putting other elements into another crystal's structure, with its cell estimated from like compounds, by learned potentials and a fit to DFT's volumes", "space_group": "P-3m1", "cell": {"a": 6.322, "c": 5.012}, "sites": [["Fr", "2d", "1/3", "2/3", 0.2982], ["Os", "1a", 0, 0, 0], ["F", "6i", 0.1531, 0.8469, 0.7886]]}}, "values": {"formation_energy_eV_per_atom": -2.499, "energy_above_hull_meV_per_atom": 0, "band_gap_eV": 0.76, "gap_is_direct": true, "least_direct_gap_eV": 0.76, "density_g_per_cm3": 6.94, "volume_Å3_per_atom": 19.96, "magnetic_order": "antiferromagnetic", "kind_of_order_is_decided_in_this_method": false, "net_moment_μB_per_formula_unit": 0.0, "formation_energy_with_spin_orbit_eV_per_atom": -2.51, "band_gap_with_spin_orbit_eV": 0.77, "dimensions_of_bonding": 3, "is_polar": false, "nearest_neighbours_Å": {"Os–F": 1.95, "Fr–F": 3.23}, "neighbours": {"Fr": "12 F (6 at 3.23, 3 at 3.24 and 3 at 3.30 Å) [FrF₁₂ anticuboctahedron]", "Os": "6 F at 1.95 Å [OsF₆ octahedron]", "F": "1 Os at 1.95 Å and 4 Fr (2 at 3.23, 1 at 3.24 and 1 at 3.30 Å)"}, "shortest_distances_of_other_pairs_Å": {"Fr–Os": 3.98}, "lowest_mixture_of_other_formulas": [{"formula": "Fr3OsF7", "space_group": "P4/mbm", "share_of_atoms": 0.667, "formation_energy_eV_per_atom": -2.549, "structure_is_by_analogy": true}, {"formula": "FrOsF6", "space_group": "R-3", "share_of_atoms": 0.323, "formation_energy_eV_per_atom": -2.41, "structure_is_by_analogy": true}, {"formula": "Os", "share_of_atoms": 0.01}], "energy_above_that_mixture_meV_per_atom": -21}, "notes_on_the_results": {"notes": ["The relaxed crystal is itself among the listed phases, one built by analogy with a form of Cs₂ReF₆.", "The magnetic order is undecided, since the lowest states are too close to rank with confidence.", "In its magnetic order, a distortion strains the crystal by up to 1.6% and shifts atoms by up to 0.10 Å, which is averaged out in the structure that is given. Before that averaging, Os has 6 F (2 at 1.92 and 4 at 1.98 Å).", "Without a U, the gap in r²SCAN of a compound with moments on an open d shell can be several times too narrow.", "By the formula's charges, its Os has four 5d electrons, and in an octahedron spin–orbit coupling usually leaves such an ion with no moment (J = 0). So the real crystal may well have no moments on Os, and no order of them. In our tests K₂OsBr₆ and Ba₂YIrO₆ kept their moments even with the coupling, though both are really non-magnetic (Warzanowski et al., doi:10.1103/PhysRevB.108.125120, 2023; and Hammerath et al., arXiv:1707.06027, 2017)."]}, "run_times": {"relaxation_and_ground_state": ["The learned potential PET-MAD, first guess at the structure, which DFT may not use (9 atoms): 17 s on 4 vCPUs (AMD EPYC).", "Our DFT code, r²SCAN single point, 9 runs: from 11 s (9 atoms, 150 k-points, light settings) to 33 s (9 atoms, 384 k-points, spin-polarised, light settings) on 4 vCPUs (Intel Xeon), summing to 3.2 min.", "Our DFT code, r²SCAN single point, 9 runs (spin-polarised): from 10 s (18 atoms, 72 k-points, light settings) to 2.6 min (36 atoms, 96 k-points) on 16 vCPUs, summing to 8.7 min.", "Our DFT code, r²SCAN relaxation, 4 runs (spin-polarised): from 50 s (9 atoms, 96 k-points, 13 steps) to 5.1 min (36 atoms, 36 k-points, 6 steps) on 16 vCPUs, summing to 8.5 min.", "Our DFT code, r²SCAN single point with band energies, 3 runs (18 atoms, spin-polarised): from 23 s (36 k-points, bands at 11 k-points) to 1.9 min (192 k-points, bands at 108 k-points) on 16 vCPUs, summing to 2.8 min.", "Our DFT code, r²SCAN+SOC single point with band energies (18 atoms, 36 k-points, bands at 11 k-points): 3.1 min on 16 vCPUs (Intel Xeon).", "Together these used 6.4 vCPU-hours."]}}